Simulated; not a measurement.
{"formula": "Pt", "space_group": "Fm-3m", "property": "sound speeds, the Debye temperature, and rough estimates of the thermal conductivity", "method": {"name": "Christoffel's equation for sound, starting from the crystal as relaxed in PBE", "program": "dft", "run_in": "PBE", "by_quantity": ["Debye temperature, longitudinal speed of sound, transverse speed of sound: PBE, from the elastic constants"], "in_general": "The elastic constants, from strained cells in the ground state's own method, give the speeds and the Debye temperature. Cahill's model gives the conductivity of a glass, and Slack's formula a rough one for the crystal, with no scattering calculated and the anharmonicity guessed from Poisson's ratio. In our test on 51 measured crystals, with r²SCAN's elastic constants, Slack's was typically off by a factor of 2.6, either way. The ground state's own program gives the stresses. Our own scripts fit the elastic constants to them, and apply the published formulas."}, "values": {"longitudinal_sound_speed_of_a_polycrystal_in_km/s": 3.91, "shear_sound_speed_of_a_polycrystal_in_km/s": 1.58, "Debye_mean_of_the_sound_speeds_in_km/s": 1.78, "highest_sound_speed_in_any_direction_in_km/s": 3.97, "lowest_sound_speed_in_any_direction_in_km/s": 1.44, "acoustic_impedance_of_a_polycrystal_in_MRayl": 81.1, "Debye_temperature_from_the_elastic_constants_in_K": 212, "least_lattice_thermal_conductivity_at_300_K_by_Cahill's_model_in_W/(m_K)": 0.59, "lattice_thermal_conductivity_at_300_K_by_Slack's_formula_in_W/(m_K)": null}, "structure": {"cell": {"a": 3.97}, "sites": [["Pt", "4a", 0, 0, 0]], "relaxed_in": "PBE", "starting_structure": "a measured one from the Crystallography Open Database"}, "notes_on_the_results": {"notes": ["Sound, from the elastic constants by the DFT code's PBE: in a polycrystal 3.91 km/s lengthwise and 1.58 in shear, from a bulk modulus of 249 GPa, a shear modulus of 51.4 GPa and a density of 20.71 g/cm³. Its acoustic impedance is 81.1 MRayl.", "The three waves' speeds in km/s are 3.85, 1.67 and 1.67 along a. Over all directions they range from 1.44 to 3.97.", "Debye temperature: 212 K, from a mean speed of 1.78 km/s, which is over the single crystal's directions and weights the slowest waves most.", "Cahill's model gives 0.59 W/(m K) at 300 K for the conductivity that its lattice would have as a glass, which is roughly the least that it could have.", "In PBE it is a metal, whose electrons carry and scatter heat, so Slack's estimate is left out."]}, "run_times": {"this_calculation": ["PBE relaxation in a fixed cell for the elastic constants, 2 runs (1 atom, 29×29×29 k-mesh, 1 step): 6 to 7 s each on 4 vCPUs (AMD EPYC)."]}}